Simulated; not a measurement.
{"formula": "Cs2RbEuCl6", "space_group": "R-3m", "property": "refractive index and optical absorption", "method": {"name": "r²SCAN+rVV10 by independent particles, moved to HSE06's gap, without excitons, local fields, phonons or spin–orbit coupling", "program": "dft", "known_error": "We have no test on magnets, and in our tests on 54 other crystals with direct gaps over 1.2 eV, it missed the refractive index measured below the gap by 3% on average."}, "notes": ["Spin–orbit coupling, which is left out, splits a partly filled f shell, and may change the gap and this spectrum markedly.", "The onsets share the error of HSE06's gap. We have no test on trivalent europium, whose empty 4f level may set the gap, and in our tests on three chalcogenides of divalent europium, whose gaps start from 4f levels, HSE06 was 1 to 1.5 eV narrower than the measured gap.", "Coordinates of k are in the reciprocal axes of the conventional cell.", "The remaining notes are on the crystal's structure and ground state.", "r²SCAN puts Eu's filled 4f levels too high, which narrows the gap of a compound of divalent Eu or closes it, and its volume can be 5% too small. It also binds trivalent Eu too weakly, by about 0.6 eV for each Eu atom beyond its usual error, in our test against measurement.", "Beside the open 4f shell of trivalent Ce, Eu or Yb, the gap in r²SCAN+rVV10 usually opens at the 4f levels, and was 4 to 8 times too narrow in our tests on five oxides.", "r²SCAN+rVV10 can choose the wrong magnetic order, or give one to a crystal that really has none."], "caution": "The crystal's structure or ground state is in some doubt; see the notes after the results.", "values": {"refractive_index_at_long_wavelengths": 1.57, "electronic_permittivity": 2.46, "refractive_index_at_589_nm": 1.59, "refractive_index_at_589_nm_by_polarisation": {"across c": 1.6, "along c": 1.59}, "birefringence_at_long_wavelengths": 0.006, "birefringence_at_589_nm": 0.011, "abbe_number": null, "onset_of_direct_absorption_at_1_per_μm_eV": 2.77, "onset_above_band_gap_eV": 0.07, "onset_of_direct_absorption_at_10_per_μm_eV": 4.47, "direct_absorption_at_589_nm_per_μm": 0, "efficiency_of_an_ideal_solar_cell_0.5_μm_thick_by_direct_absorption_percent": 5.5}, "structure": {"cell": {"a": 7.721, "c": 22.158}, "sites": [["Cs", "6c", 0, 0, 0.224], ["Rb", "3a", 0, 0, 0], ["Eu", "3b", 0, 0, 0.5], ["Cl", "18h", 0.1658, 0.8342, 0.5674]], "relaxed_in": "r²SCAN+rVV10", "starting_structure": "a calculated one from the Alexandria database"}, "ground_state": {"method": "r²SCAN+rVV10", "program": "dft", "energy_above_hull_meV_per_atom": 44, "magnetic_order": "ferromagnetic", "kind_of_order_is_decided_in_this_method": false}, "notes_on_the_results": {"notes": ["Every transition is moved up by 2.20 eV, which makes the least direct gap 2.74 eV, as in HSE06. The band gap in HSE06 is 2.70 eV, and without phonons nothing is absorbed between the two.", "The transition across r²SCAN+rVV10's least direct gap, at the zone-boundary point k = (0, 0, 1.5), is forbidden or nearly so: its Kane energy 2|p|²/m is under 0.01 eV. No transition at that point up to 3.0 eV higher has a mean Kane energy of 1 eV.", "The polarisations' onsets lie close together: their spread, from where one reaches 1 per μm to where all do, is 0.05 eV.", "Up to 10 eV, the mean ε₂, smoothed by 0.1 eV, has peaks of 0.31 at 3.3 eV, 0.69 at 4.5 eV and 2.2 at 9.4 eV.", "The mean index rises by 0.0316 from 656 to 486 nm, for an Abbe number of 18.9, which doesn't count, since the crystal absorbs at or near those wavelengths.", "The mean indices, the absorption, its onsets and the efficiency are from n and k averaged over the three principal polarisations, whose permittivities are the eigenvalues of the complex tensor. The electronic permittivity is the mean of those eigenvalues in the static limit, and so needn't be the mean index squared.", "Sunlight (AM1.5G) offers 4.0 mA/cm² above the band gap of 2.70 eV, of which a film 500 nm thick on a mirror, with no reflection at its front, absorbs 2.5. With only the radiative loss of a perfect absorber with that gap, a film's efficiency would be 5.5%. That is as uncertain as the absorption near the edge.", "The shift exceeds the gap that it corrects, so the strength of the absorption near the edge is uncertain. Where that absorption is strong, the index is uncertain too, even at long wavelengths. A first run for the transitions at the least direct gap, which isn't listed, settled in another electronic state. It was repeated with the program's search for lower states left on, as it is by default, and then reached the ground state's energy. In a magnet one shift for all transitions is crude, and those within an ion's own shell, which colour many such crystals, are missing. r²SCAN+rVV10 misplaces the f levels of Eu, so the transitions from or to them are unreliable.", "The remaining notes are on the crystal's structure and ground state.", "The crystal's relaxation moved far from the starting structure.", "The crystal's relaxation began in space group Fm-3m with 10 atoms in the primitive cell, and didn't keep that symmetry.", "Its Eu has a moment of about 6 μB, which marks it as trivalent, or nearly so. The real trivalent ion has no moment in its ground state, since its orbital moment, which is left out here, cancels its spin. r²SCAN+rVV10 also puts its one empty majority-spin 4f level at or just above the Fermi level, which closes any real gap or makes it far too narrow.", "The magnetic order is undecided, since the lowest states are too close to rank with confidence. The spins lie 7.7 Å or more apart and hardly couple, so they would be paramagnetic at all but the lowest temperatures."]}, "run_times": {"this_property": ["HSE06 single point with band energies (10 atoms, 25 k-points, bands at 3 k-points, spin-polarised): 36 s on 16 vCPUs (Intel Xeon).", "r²SCAN+rVV10 single point with independent-particle optics (10 atoms, 100 k-points, 123 bands, k·p interpolation between the k-points, spin-polarised): 2.9 min on 4 vCPUs (Intel Xeon).", "r²SCAN+rVV10 single point with independent-particle optics (10 atoms, 100 k-points, 1 k-point for the optics, 30 empty bands, spin-polarised): 3.1 min on 4 vCPUs (Intel Xeon).", "Together these used 34 vCPU-minutes."]}}